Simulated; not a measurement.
{"formula": "CoNi2RhIr", "space_group": "P2_1/m", "property": "magnetocrystalline anisotropy and orbital moments", "method": {"name": "r²SCAN with spin–orbit coupling, in the projected form, by second variation, summed by tetrahedra, without the spins' canting", "program": "dft", "known_error": "On 20 ferromagnetic metals in our tests, given their measured structures and orders, it had the measured easy direction for 16 and the anisotropy constant within a factor of two for 10, but another order can reverse its sign. r²SCAN has no unique form for spins that can tilt. On 60 random magnets with small cells, in the DFT code but with smearing, older PAW data and coarser k-meshes, the spin–orbit part in its multicollinear form, which we trust less, differed from the projected form's by a median of 21%, and had the other sign for 6."}, "notes": ["The anisotropy field is 2K/M, the magnetic hardness is √(K/μ₀M²), and the bound on the energy product is for a coercivity as large as that field.", "With so heavy an element, second variation can be a third off a self-consistent result.", "The anisotropy is for 0 K, and includes the dipolar energy. We haven't tested the orbital moments against measurements.", "An element's sites are numbered as they come in the structure.", "The remaining notes are on the crystal's structure and ground state.", "r²SCAN puts the magnetic metals Cr, Fe and Co too low in energy beside many of their compounds, so one that has been made can seem unstable, most of all where that element is among its competing phases.", "r²SCAN can give a metal moments that are too large, or that the real one lacks, and can choose the wrong order."], "values": {"anisotropy_constant_MJ_per_m3": 3.12, "anisotropy_energy_meV_per_magnetic_atom": 0.4, "easy_axis": "[1 0 0.03]", "hard_axis": "c", "direction_is_clear_of_the_k_point_error": true, "anisotropy_field_T": 8.7, "magnetic_hardness_parameter": 2.2, "bound_on_the_energy_product_kJ_per_m3": 162, "spin_magnetisation_T": 0.9, "orbital_moments_μB": {"spins along [1 0 0.03]": {"Co": 0.07, "Ni1": 0.039, "Ni2": 0.056, "Rh": 0.057, "Ir": 0.049}, "spins along b": {"Co": 0.085, "Ni1": 0.04, "Ni2": 0.05, "Rh": 0.055, "Ir": 0.055}}}, "structure": {"cell": {"a": 5.598, "b": 3.721, "c": 5.859, "beta": 91.38}, "sites": [["Co", "2e", 0.1396, 0.25, 0.0449], ["Ni", "2e", 0.7606, 0.25, 0.2502], ["Ni", "2e", 0.9567, 0.25, 0.6551], ["Rh", "2e", 0.338, 0.25, 0.4501], ["Ir", "2e", 0.553, 0.25, 0.8521]], "relaxed_in": "r²SCAN", "starting_structure": "a calculated one from the Alexandria database"}, "ground_state": {"method": "r²SCAN", "program": "dft", "energy_above_hull_meV_per_atom": 43, "magnetic_order": "ferromagnetic"}, "notes_on_the_results": {"notes": ["Spin–orbit coupling is added to the collinear state by second variation. In r²SCAN the spin moments within atomic spheres are Co 2.12, Ni1 0.84, Ni2 0.86, Rh 0.61, Ir 0.55 μB. The magnetic atoms are taken to be those of Co, Ni1 and Ni2.", "The easiest direction is [1 0 0.03]. Spins along b cost 0.396 meV per magnetic atom more, and along c, the hardest, 1.137. The barrier between the first two is K = 3.12 MJ/m³, to within about 0.47 from the k-points and how they are summed.", "In meV per magnetic atom, the energy along b less that along [1 0 0.03] is made of +0.279 from spin–orbit coupling in second variation with smearing, +0.120 from removing the smearing and −0.004 from the dipolar fields between the atoms (without a sample's shape). Half the change in each element's spin–orbit energy is Co −0.162, Ni −0.025, Rh +0.126, Ir +0.378. That splits what two elements cause together equally between them, and would add up to the first part if second order were exact.", "Orbital moments are means over a site's atoms, projected on orthogonalised (Löwdin) atomic orbitals, in second variation, and positive where parallel to the atom's spin.", "The dipolar part is summed over the spin density of the run without spin–orbit coupling. It leaves out each atom's field on itself, taking an atom to be all the points that lie nearest to it.", "In its projected form, r²SCAN sees the spin density only along the direction that is being tested, so a tilt of the spins away from that direction has no exchange field. Symmetry lets the spins cant when they lie along some of these directions. The projected form leaves out the energy of that canting, which can exceed the whole anisotropy, and reverse its sign.", "The finest k-mesh has 9,450 points. The directions' energies are summed on it by tetrahedra, which have no smearing but converge more slowly with the k-mesh. The density, the spin and orbital moments and the elements' shares have a Gaussian smearing of 0.1 eV. The PAW data and the cutoff, of 627 eV, are the defaults of the DFT code."]}, "run_times": {"this_property": ["r²SCAN single point (10 atoms, 350 k-points, spin-polarised): 2.0 min on 8 vCPUs (Intel Xeon).", "NumPy and SciPy, dipolar sum over the spin density: 8 s on 8 vCPUs (Intel Xeon).", "r²SCAN single point with force-theorem magnetic anisotropy, continued from the converged state, 2 runs (10 atoms, 350 k-points, spin-polarised): 12 min (2,800-point k-mesh for the non-self-consistent bands) and 21 min (9,450-point k-mesh for the non-self-consistent bands) on 8 vCPUs (Intel Xeon).", "Together these used 4.7 vCPU-hours."]}}